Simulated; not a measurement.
{"series": "added HF, on hydroxylated monoclinic ZrO₂(001), with 7.5 bridging OH per nm²", "what_changes": "the coverage", "about": "These values are gathered from the members' own records, and the series may have further members that aren't given here. A pair of members is compared in the methods that have both. The methods disagree on it if two put it in opposite orders, each by more than any stated margin, and it's otherwise too close to tell if one is within that margin. Signs are counted likewise. A percentage is null where the mean size is within the margin. Agreement between methods doesn't show that they're right.", "quantities": [{"quantity": "the mean energy of HF(g) → HF(surface, split or whole), in eV", "methods_and_checks": ["r²SCAN+rVV10, on the lowest structures that a search on learned potentials and DFT's relaxations found. A mean or a change counts from the starting surface. RPBE, rev-vdW-DF2 and HSE06 are single points on the r²SCAN+rVV10 structures and lattice, and of those only rev-vdW-DF2 has dispersion. The cell keeps the untreated lattice, so a modified layer can be strained. Energies have no zero-point, thermal or spin–orbit terms, and none is a barrier. These values haven't been checked against measurements."], "members": [{"member": "0.9 per nm², or 1/4 for each (1×1) cell of the unreconstructed face", "note": "The added atoms lie on the surface, and break none of its back bonds. Still whole: 0 of the 1 HF.", "r²SCAN+rVV10": -1.56, "RPBE": -0.85, "rev-vdW-DF2": -1.34, "HSE06": -1.28}, {"member": "1.9 per nm², or 1/2 for each (1×1) cell of the unreconstructed face", "note": "The added atoms lie on the surface, and break none of its back bonds. Still whole: 0 of the 2 HF.", "r²SCAN+rVV10": -1.64, "RPBE": -0.85, "rev-vdW-DF2": -1.41, "HSE06": -1.33}, {"member": "3.7 per nm², or 1 for each (1×1) cell of the unreconstructed face", "note": "The added atoms lie on the surface, and break none of its back bonds. Still whole: 0 of the 4 HF.", "r²SCAN+rVV10": -1.55, "RPBE": -0.8, "rev-vdW-DF2": -1.32, "HSE06": -1.26}, {"member": "5.6 per nm², or 3/2 for each (1×1) cell of the unreconstructed face", "note": "Back bonds broken in the cell: 2 (2 of them to the starting surface's bridging OH, NHₓ or F). Added atoms that lie beneath a neighbour, other than H on N, O or a halogen: 0. Still whole: 0 of the 6 HF. Formed, and still on the surface: 2 H₂O (2 bonded to an atom of the surface). Its own record lists a doubt.", "r²SCAN+rVV10": -1.57, "RPBE": -0.76, "rev-vdW-DF2": -1.34, "HSE06": -1.23}, {"member": "7.5 per nm², or 2 for each (1×1) cell of the unreconstructed face", "note": "Back bonds broken in the cell: 4 (2 of them to the starting surface's bridging OH, NHₓ or F). Added atoms that lie beneath a neighbour, other than H on N, O or a halogen: 0. Still whole: 0 of the 8 HF. Formed, and still on the surface: 4 H₂O (4 bonded to an atom of the surface).", "r²SCAN+rVV10": -1.52, "RPBE": -0.72, "rev-vdW-DF2": -1.3, "HSE06": -1.17}], "agreement": {"margin": 0.03, "all methods": {"on_each_member's_sign": {"agree": 5, "disagree": 0}, "on_each_pair's_order": {"agree": 5, "disagree": 0, "too_close_to_tell": 5}}, "RPBE against r²SCAN+rVV10": {"on_each_member's_sign": {"agree": 5, "disagree": 0}, "on_each_pair's_order": {"agree": 5, "disagree": 0, "too_close_to_tell": 5}, "mean_difference": 0.772, "mean_absolute_difference_as_percent_of_the_mean_size": 49.2, "mean_absolute_difference_in_changes_between_members_as_percent_of_their_mean_size": 96.2}, "rev-vdW-DF2 against r²SCAN+rVV10": {"on_each_member's_sign": {"agree": 5, "disagree": 0}, "on_each_pair's_order": {"agree": 6, "disagree": 0, "too_close_to_tell": 4}, "mean_difference": 0.226, "mean_absolute_difference_as_percent_of_the_mean_size": 14.4, "mean_absolute_difference_in_changes_between_members_as_percent_of_their_mean_size": 11.5}, "HSE06 against r²SCAN+rVV10": {"on_each_member's_sign": {"agree": 5, "disagree": 0}, "on_each_pair's_order": {"agree": 6, "disagree": 0, "too_close_to_tell": 4}, "mean_difference": 0.314, "mean_absolute_difference_as_percent_of_the_mean_size": 20.0, "mean_absolute_difference_in_changes_between_members_as_percent_of_their_mean_size": 73.1}}}, {"quantity": "the rise of the vacuum level over the slab's inside, in eV", "methods_and_checks": [{"for": ["0.9 per nm², or 1/4 for each (1×1) cell of the unreconstructed face", "1.9 per nm², or 1/2 for each (1×1) cell of the unreconstructed face", "3.7 per nm², or 1 for each (1×1) cell of the unreconstructed face"], "about": "r²SCAN+rVV10, on the lowest structures that a search on learned potentials and DFT's relaxations found. A mean or a change counts from the starting surface. RPBE, rev-vdW-DF2 and HSE06 are single points on the r²SCAN+rVV10 structures and lattice, and of those only rev-vdW-DF2 has dispersion. The cell keeps the untreated lattice, so a modified layer can be strained. Energies have no zero-point, thermal or spin–orbit terms, and none is a barrier. These values haven't been checked against measurements."}, {"for": ["5.6 per nm², or 3/2 for each (1×1) cell of the unreconstructed face", "7.5 per nm², or 2 for each (1×1) cell of the unreconstructed face"], "about": "r²SCAN+rVV10, on the lowest structures that a search on learned potentials and DFT's relaxations found. A mean or a change counts from the starting surface. RPBE, rev-vdW-DF2 and HSE06 are single points on the r²SCAN+rVV10 structures and lattice, and of those only rev-vdW-DF2 has dispersion. The cell keeps the untreated lattice, so a modified layer can be strained. Energies have no zero-point, thermal or spin–orbit terms, and none is a barrier. These values haven't been checked against measurements. A rebuilt layer's shift of levels depends on the structure that its search ended in, which all the methods share. In 76 such layers a second search moved it by a mean 22% (0.24 eV) in r²SCAN+rVV10, and by up to 2 eV, with a change of sign. It moved 78 plain overlayers' shifts by a mean 4%, and seven of those by 0.05 to 0.5 eV."}], "members": [{"member": "0.9 per nm², or 1/4 for each (1×1) cell of the unreconstructed face", "r²SCAN+rVV10": 0.06, "RPBE": 0.06, "rev-vdW-DF2": 0.05, "HSE06": 0.06}, {"member": "1.9 per nm², or 1/2 for each (1×1) cell of the unreconstructed face", "r²SCAN+rVV10": -0.12, "RPBE": -0.09, "rev-vdW-DF2": -0.12, "HSE06": -0.11}, {"member": "3.7 per nm², or 1 for each (1×1) cell of the unreconstructed face", "r²SCAN+rVV10": 0.3, "RPBE": 0.32, "rev-vdW-DF2": 0.27, "HSE06": 0.33}, {"member": "5.6 per nm², or 3/2 for each (1×1) cell of the unreconstructed face", "note": "Its own record lists a doubt.", "r²SCAN+rVV10": -0.16, "RPBE": -0.12, "rev-vdW-DF2": -0.17, "HSE06": -0.15}, {"member": "7.5 per nm², or 2 for each (1×1) cell of the unreconstructed face", "r²SCAN+rVV10": -0.18, "RPBE": -0.14, "rev-vdW-DF2": -0.2, "HSE06": -0.17}], "agreement": {"margin": 0.03, "all methods": {"on_each_member's_sign": {"agree": 5, "disagree": 0}, "on_each_pair's_order": {"agree": 8, "disagree": 0, "too_close_to_tell": 2}}, "RPBE against r²SCAN+rVV10": {"on_each_member's_sign": {"agree": 5, "disagree": 0}, "on_each_pair's_order": {"agree": 8, "disagree": 0, "too_close_to_tell": 2}, "mean_difference": 0.026, "mean_absolute_difference_as_percent_of_the_mean_size": 15.9, "mean_absolute_difference_in_changes_between_members_as_percent_of_their_mean_size": 8.5}, "rev-vdW-DF2 against r²SCAN+rVV10": {"on_each_member's_sign": {"agree": 5, "disagree": 0}, "on_each_pair's_order": {"agree": 9, "disagree": 0, "too_close_to_tell": 1}, "mean_difference": -0.014, "mean_absolute_difference_as_percent_of_the_mean_size": 8.5, "mean_absolute_difference_in_changes_between_members_as_percent_of_their_mean_size": 5.9}, "HSE06 against r²SCAN+rVV10": {"on_each_member's_sign": {"agree": 5, "disagree": 0}, "on_each_pair's_order": {"agree": 9, "disagree": 0, "too_close_to_tell": 1}, "mean_difference": 0.012, "mean_absolute_difference_as_percent_of_the_mean_size": 7.3, "mean_absolute_difference_in_changes_between_members_as_percent_of_their_mean_size": 5.1}}}, {"quantity": "the energy to take off H₂O(g), in eV", "methods_and_checks": ["r²SCAN+rVV10. Each value is one local removal from the lowest structure that a search found, with ligands from within 5 Å. What stays behind was only relaxed, so a value is an upper bound, and can jump by several eV between members with the atom that was within reach and how well its hole heals. All the methods share those structures, so their agreement doesn't make such a jump a trend in etching. None has been checked against a measurement. RPBE, rev-vdW-DF2 and HSE06 are single points on the r²SCAN+rVV10 structures and lattice, and of those only rev-vdW-DF2 has dispersion. The cell keeps the untreated lattice, so a modified layer can be strained. Energies have no zero-point, thermal or spin–orbit terms, and none is a barrier."], "members": [{"member": "0.9 per nm², or 1/4 for each (1×1) cell of the unreconstructed face", "note": "Bonds cut: 2 Zr–O and 1 O–H. It had 1 of its 2 ligands, and took 1 from other atoms. With the rest in its lowest known form it would be 1.06 eV in r²SCAN+rVV10.", "r²SCAN+rVV10": 1.62, "RPBE": 0.78, "rev-vdW-DF2": 1.4, "HSE06": 1.35}, {"member": "1.9 per nm², or 1/2 for each (1×1) cell of the unreconstructed face", "note": "Bonds cut: 2 Zr–O and 1 O–H. It had 1 of its 2 ligands, and took 1 from other atoms.", "r²SCAN+rVV10": 1.31, "RPBE": 0.37, "rev-vdW-DF2": 1.09, "HSE06": 0.99}, {"member": "3.7 per nm², or 1 for each (1×1) cell of the unreconstructed face", "note": "Bonds cut: 2 Zr–O and 1 O–H. It had 1 of its 2 ligands, and took 1 from other atoms.", "r²SCAN+rVV10": 1.32, "RPBE": 0.45, "rev-vdW-DF2": 1.08, "HSE06": 1.02}, {"member": "5.6 per nm², or 3/2 for each (1×1) cell of the unreconstructed face", "note": "Bonds cut: 1 Zr–O. It had 2 of its 2 ligands already. Its own record lists a doubt.", "r²SCAN+rVV10": 1.16, "RPBE": 0.13, "rev-vdW-DF2": 0.96, "HSE06": 0.68}, {"member": "7.5 per nm², or 2 for each (1×1) cell of the unreconstructed face", "note": "Bonds cut: 1 Zr–O. It had 2 of its 2 ligands already.", "r²SCAN+rVV10": 1.1, "RPBE": 0.19, "rev-vdW-DF2": 0.92, "HSE06": 0.66}], "agreement": {"margin": 0.03, "all methods": {"on_each_member's_sign": {"agree": 5, "disagree": 0}, "on_each_pair's_order": {"agree": 8, "disagree": 1, "too_close_to_tell": 1}}, "RPBE against r²SCAN+rVV10": {"on_each_member's_sign": {"agree": 5, "disagree": 0}, "on_each_pair's_order": {"agree": 8, "disagree": 1, "too_close_to_tell": 1}, "mean_difference": -0.918, "mean_absolute_difference_as_percent_of_the_mean_size": 70.5, "mean_absolute_difference_in_changes_between_members_as_percent_of_their_mean_size": 37.5}, "rev-vdW-DF2 against r²SCAN+rVV10": {"on_each_member's_sign": {"agree": 5, "disagree": 0}, "on_each_pair's_order": {"agree": 9, "disagree": 0, "too_close_to_tell": 1}, "mean_difference": -0.212, "mean_absolute_difference_as_percent_of_the_mean_size": 16.3, "mean_absolute_difference_in_changes_between_members_as_percent_of_their_mean_size": 11.7}, "HSE06 against r²SCAN+rVV10": {"on_each_member's_sign": {"agree": 5, "disagree": 0}, "on_each_pair's_order": {"agree": 8, "disagree": 0, "too_close_to_tell": 2}, "mean_difference": -0.362, "mean_absolute_difference_as_percent_of_the_mean_size": 27.8, "mean_absolute_difference_in_changes_between_members_as_percent_of_their_mean_size": 46.7}}}, {"quantity": "the mean energy of HF(g) → HF(surface, split or whole), with the RPA, in eV", "methods_and_checks": ["r²SCAN+rVV10, as for the other mean energy. The RPA is exact exchange and the random-phase approximation's correlation on PBEsol's orbitals, in the DFT code, as single points without spin on the r²SCAN+rVV10 structures, and rSE adds renormalised single excitations. The slabs have one shifted k-point, or 2×2 where that needed a large correction, and 10 Å or more of vacuum, and the response a cutoff of 200 eV, with the DFT code's own corrections for the mesh and that cutoff. A 2×2 mesh moved three such energies by at most 2%, and six with large corrections by 1 to 22% (about 0.02 eV at most). 400 eV moved three on Si(100) by about 1%. These values haven't been checked against measurements."], "members": [{"member": "0.9 per nm², or 1/4 for each (1×1) cell of the unreconstructed face", "note": "rSE may overbind on a metal with an empty d shell: against 13 measured adsorptions on TiO₂ it did so by a mean 29% (0.23 eV), where the plain RPA erred by 8%.", "r²SCAN+rVV10": -1.56, "RPA": -1.33, "RPA+rSE": -1.55}, {"member": "1.9 per nm², or 1/2 for each (1×1) cell of the unreconstructed face", "note": "rSE may overbind on a metal with an empty d shell: against 13 measured adsorptions on TiO₂ it did so by a mean 29% (0.23 eV), where the plain RPA erred by 8%.", "r²SCAN+rVV10": -1.64, "RPA": -1.39, "RPA+rSE": -1.64}, {"member": "3.7 per nm², or 1 for each (1×1) cell of the unreconstructed face", "note": "rSE may overbind on a metal with an empty d shell: against 13 measured adsorptions on TiO₂ it did so by a mean 29% (0.23 eV), where the plain RPA erred by 8%.", "r²SCAN+rVV10": -1.55, "RPA": -1.31, "RPA+rSE": -1.53}, {"member": "5.6 per nm², or 3/2 for each (1×1) cell of the unreconstructed face", "note": "rSE may overbind on a metal with an empty d shell: against 13 measured adsorptions on TiO₂ it did so by a mean 29% (0.23 eV), where the plain RPA erred by 8%. Its own record lists a doubt.", "r²SCAN+rVV10": -1.57, "RPA": -1.31, "RPA+rSE": -1.54}, {"member": "7.5 per nm², or 2 for each (1×1) cell of the unreconstructed face", "note": "rSE may overbind on a metal with an empty d shell: against 13 measured adsorptions on TiO₂ it did so by a mean 29% (0.23 eV), where the plain RPA erred by 8%.", "r²SCAN+rVV10": -1.52, "RPA": -1.27, "RPA+rSE": -1.5}], "agreement": {"margin": 0.03, "all methods": {"on_each_member's_sign": {"agree": 5, "disagree": 0}, "on_each_pair's_order": {"agree": 6, "disagree": 0, "too_close_to_tell": 4}}, "RPA against r²SCAN+rVV10": {"on_each_member's_sign": {"agree": 5, "disagree": 0}, "on_each_pair's_order": {"agree": 6, "disagree": 0, "too_close_to_tell": 4}, "mean_difference": 0.246, "mean_absolute_difference_as_percent_of_the_mean_size": 15.7, "mean_absolute_difference_in_changes_between_members_as_percent_of_their_mean_size": 26.9}, "RPA+rSE against r²SCAN+rVV10": {"on_each_member's_sign": {"agree": 5, "disagree": 0}, "on_each_pair's_order": {"agree": 6, "disagree": 0, "too_close_to_tell": 4}, "mean_difference": 0.016, "mean_absolute_difference_as_percent_of_the_mean_size": 1.0, "mean_absolute_difference_in_changes_between_members_as_percent_of_their_mean_size": 26.9}}}, {"quantity": "the energy to take off ZrF₄(g), in eV", "methods_and_checks": ["r²SCAN+rVV10. Each value is one local removal from the lowest structure that a search found, with ligands from within 5 Å. What stays behind was only relaxed, so a value is an upper bound, and can jump by several eV between members with the atom that was within reach and how well its hole heals. All the methods share those structures, so their agreement doesn't make such a jump a trend in etching. None has been checked against a measurement. RPBE, rev-vdW-DF2 and HSE06 are single points on the r²SCAN+rVV10 structures and lattice, and of those only rev-vdW-DF2 has dispersion. The cell keeps the untreated lattice, so a modified layer can be strained. Energies have no zero-point, thermal or spin–orbit terms, and none is a barrier."], "members": [{"member": "3.7 per nm², or 1 for each (1×1) cell of the unreconstructed face", "note": "Bonds cut: 7 Zr–O and 4 Zr–F. It had none of its 4 ligands, and took 4 from other atoms.", "r²SCAN+rVV10": 5.93, "RPBE": 2.64, "rev-vdW-DF2": 4.97, "HSE06": 4.72}, {"member": "5.6 per nm², or 3/2 for each (1×1) cell of the unreconstructed face", "note": "Bonds cut: 7 Zr–O and 5 Zr–F. It had none of its 4 ligands, and took 4 from other atoms. Its own record lists a doubt.", "r²SCAN+rVV10": 6.98, "RPBE": 2.79, "rev-vdW-DF2": 5.85, "HSE06": 5.39}, {"member": "7.5 per nm², or 2 for each (1×1) cell of the unreconstructed face", "note": "Bonds cut: 5 Zr–F and 6 Zr–O. It had 1 of its 4 ligands, and took 3 from other atoms.", "r²SCAN+rVV10": 5.84, "RPBE": 1.63, "rev-vdW-DF2": 4.71, "HSE06": 4.1}], "agreement": {"margin": 0.03, "all methods": {"on_each_member's_sign": {"agree": 3, "disagree": 0}, "on_each_pair's_order": {"agree": 3, "disagree": 0}}, "RPBE against r²SCAN+rVV10": {"on_each_member's_sign": {"agree": 3, "disagree": 0}, "on_each_pair's_order": {"agree": 3, "disagree": 0}, "mean_difference": -3.9, "mean_absolute_difference_as_percent_of_the_mean_size": 62.3, "mean_absolute_difference_in_changes_between_members_as_percent_of_their_mean_size": 80.7}, "rev-vdW-DF2 against r²SCAN+rVV10": {"on_each_member's_sign": {"agree": 3, "disagree": 0}, "on_each_pair's_order": {"agree": 3, "disagree": 0}, "mean_difference": -1.07, "mean_absolute_difference_as_percent_of_the_mean_size": 17.2, "mean_absolute_difference_in_changes_between_members_as_percent_of_their_mean_size": 14.9}, "HSE06 against r²SCAN+rVV10": {"on_each_member's_sign": {"agree": 3, "disagree": 0}, "on_each_pair's_order": {"agree": 3, "disagree": 0}, "mean_difference": -1.51, "mean_absolute_difference_as_percent_of_the_mean_size": 24.2, "mean_absolute_difference_in_changes_between_members_as_percent_of_their_mean_size": 46.5}}}]}